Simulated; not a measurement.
{"formula": "PdSeF6", "space_group": "R-3", "property": "magnetic ordering temperature, exchange couplings and magnons", "method": {"name": "r²SCAN fit to collinear orders' energies, with a classical Monte Carlo", "program": "The DFT code and UppASD 6.0.2", "known_error": "On insulators in our tests, it came within a quarter of the measured ordering temperature for 8 of 17, and was mostly too high."}, "notes": ["The couplings are from the energies of collinear orders, with the relaxed crystal held. 18 runs were made, in cells of up to 32 atoms. The k-meshes have 24 to 49 points. The order's distortion, which is averaged out of the structure, is left out of these runs too. It lowers the calculated order, so the model can understate that order's stability and its ordering temperature.", "The magnons are from linear spin-wave theory without anisotropy.", "The Curie–Weiss temperature is much rougher than an ordering temperature, and can have the wrong sign where couplings compete.", "A coupling's neighbours are the number of such pairs that an atom of its first site has, on average.", "With the same couplings, quantum spins S would have mean-field and Curie–Weiss temperatures (S + 1)/S times as large as these classical ones.", "The remaining notes are on the crystal's structure and ground state.", "r²SCAN can choose the wrong magnetic order, or give one to a crystal that really has none."], "caution": "The crystal's structure or ground state is in some doubt; see the notes after the results.", "values": {"neel_temperature_K": 75, "mean_field_temperature_K": 102, "curie_weiss_temperature_K": -145, "model_keeps_the_order": true, "magnon_bandwidth_meV": 32, "fastest_magnon_speed_km_per_s": 21, "slowest_magnon_speed_km_per_s": 15, "mean_spins_with_what_they_induce_μB": {"Pd": 2.0}, "chief_couplings": [{"pair": "Pd–Pd", "distance_Å": 5.18, "neighbours": 6, "spins": "67% opposed", "J_meV": -2.74}, {"pair": "Pd–Pd", "distance_Å": 7.68, "neighbours": 6, "spins": "opposed", "J_meV": -3.5}]}, "structure": {"cell": {"a": 5.18, "c": 14.426}, "sites": [["Pd", "3a", 0, 0, 0], ["Se", "3b", 0, 0, 0.5], ["F", "18f", 0.0135, 0.3106, 0.5782]], "relaxed_in": "r²SCAN", "starting_structure": "a calculated one from the Alexandria database"}, "ground_state": {"method": "r²SCAN", "program": "dft", "energy_above_hull_meV_per_atom": 121, "magnetic_order": "antiferromagnetic"}, "notes_on_the_results": {"notes": ["They are fitted to E = −Σ J e·e over pairs of unit vectors, so a positive J favours parallel spins. There are 6 couplings, out to 9.3 Å, which take in those of longer bonds. Of the couplings, 4 are too small to tell from none, and taken as none. The fit misses the energies by 0.14 meV per spin, where those energies span 32 meV per spin.", "All of one atom's couplings add up to: Pd +26.4 meV. In such a sum each counts as positive where it favours this order. In the model, parallel spins lie 32 meV per spin above this order, with the structure held.", "In the model this order is stable against every small turn, so no spiral, canting or other order lies lower.", "The remaining notes are on the crystal's structure and ground state.", "In its magnetic order, a distortion strains the crystal by up to 0.3%, which is averaged out in the structure that is given.", "Without a U, the gap in r²SCAN of a compound with moments on an open d shell can be several times too narrow."]}, "run_times": {"this_property": ["r²SCAN single point, 16 runs (spin-polarised): from 6 s (16 atoms, 48 k-points) to 16 s (32 atoms, 24 k-points) on 16 vCPUs (AMD EPYC), summing to 3.2 min.", "r²SCAN single point, 2 runs (16 atoms, 49 k-points, spin-polarised): 8 to 9 s each on 4 vCPUs (AMD EPYC).", "UppASD, classical Heisenberg Monte Carlo temperature scan with the model's ground state and spin waves (2 spins and 12 couplings per cell, supercells of some thousands of spins): 44 s on 16 vCPUs (AMD EPYC).", "Together these used 64 vCPU-minutes."]}}